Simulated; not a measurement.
{"formula": "BaCdGaF7", "space_group": "C2/c", "property": "band gap", "method": {"name": "HSE06, without phonons or spin–orbit coupling, but for the values that name the coupling", "program": "dft"}, "structure": {"cell": {"a": 13.893, "b": 5.349, "c": 14.967, "beta": 91.69}, "sites": [["Ba", "8f", 0.1915, 0.464, 0.1241], ["Cd", "4a", 0, 0, 0], ["Cd", "4e", 0, 0.955, 0.25], ["Ga", "8f", 0.1224, 0.4879, 0.875], ["F", "8f", 0.0043, 0.3845, 0.6526], ["F", "8f", 0.0611, 0.1058, 0.1287], ["F", "8f", 0.089, 0.342, 0.4802], ["F", "8f", 0.1223, 0.2332, 0.2995], ["F", "8f", 0.1364, 0.196, 0.9507], ["F", "8f", 0.1607, 0.2785, 0.7777], ["F", "8f", 0.248, 0.0503, 0.595]], "relaxed_in": "r²SCAN", "starting_structure": "a measured one from the Crystallography Open Database"}, "values": {"band_gap_eV": 6.85, "gap_type": "direct", "valence_top_at": "Γ", "conduction_bottom_at": "Γ", "least_direct_gap_eV": 6.85, "band_gap_with_spin_orbit_eV": 6.84}, "ground_state": {"method": "r²SCAN", "program": "dft", "energy_above_hull_meV_per_atom": 1, "band_gap_eV": 5.46, "magnetic_order": "none"}, "notes_on_the_results": {"notes": ["The gap with spin–orbit coupling is HSE06's, less the 0.01 eV that the coupling takes from the gap in r²SCAN on this structure."], "on_the_method": {"known_error": "In our tests on 19 halides to which it gave over 6 eV, HSE06 was 2 eV narrower than the measured gap on average."}}, "run_times": {"this_property": ["HSE06 single point with band energies (40 atoms, 12 k-points, bands at 3 k-points): 46 s on 16 vCPUs (AMD EPYC).", "r²SCAN+SOC single point with band energies (40 atoms, 24 k-points, with a search for the band edges over many further k-points): 41 s on 16 vCPUs (AMD EPYC).", "Together these used 23 vCPU-minutes.", "Of these, the runs added for a study of the band edges with spin–orbit coupling (methods run: r²SCAN+SOC) used 11 vCPU-minutes.", "A calculation may also rest on runs that weren't added for it."]}}